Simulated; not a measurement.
{"formula": "FrZnVF6", "space_group": "Imma", "property": "electric field gradients and quadrupole couplings", "method": {"name": "r²SCAN+U (U = 1 eV on V)", "program": "dft", "known_error": "In our tests on 74 crystals, none a known magnet or with a U, 83 quadrupole couplings lay typically 10% from the measured ones, but small ones can be far off, and in four salts with nearly degenerate d orbitals Fe's Mössbauer splittings were mostly 1.6 to 3 times too large."}, "notes": ["The gradients are for atoms at rest. Vzz is the tensor's principal value of largest size. A coupling is the size of eQVzz/h, for the isotope's tabulated quadrupole moment Q (Stone, IAEA, INDC(NDS)-0833, 2021). A site's number counts its element's sites in the structure's order.", "We haven't compared a gradient at Fr with measurement, so the known error doesn't cover it.", "The gradients are those of the magnetic state, whose order, uneven filling of the orbitals or slight distortion can give a site a gradient or an asymmetry that the structure's symmetry forbids. Where it makes a site's atoms differ, the largest is given. An NQR line leaves out the hyperfine field of that order, which would split it.", "The values leave out spin–orbit coupling.", "The remaining notes are on the crystal's structure and ground state.", "Nearly all the compounds of Fr from which the hull is built are copies of like elements' compounds, so a missing competing phase is likelier than usual.", "In our tests on five chlorides and bromides, the gap in r²SCAN with a U was up to 1.5 eV too narrow. We have tested no fluoride, whose gap may be several eV too narrow.", "r²SCAN+U can choose the wrong magnetic order, or give one to a crystal that really has none."], "caution": "The crystal's structure or ground state is in some doubt; see the notes after the results.", "structure": {"cell": {"a": 7.318, "b": 7.501, "c": 10.461}, "sites": [["Fr", "4e", 0, 0.25, 0.6217], ["Zn", "4c", 0.25, 0.25, 0.25], ["V", "4a", 0, 0, 0], ["F", "4e", 0, 0.25, 0.3202], ["F", "4e", 0, 0.25, 0.9352], ["F", "16j", 0.1869, 0.0518, 0.1226]], "relaxed_in": "r²SCAN+U (U = 1 eV on V)", "starting_structure": "a guess, made by putting other elements into another crystal's structure, with its cell estimated from like compounds, by learned potentials and a fit to DFT's volumes"}, "values": {"sites": {"Fr": {"Vzz_1e21_V_per_m2": 1.32, "asymmetry": 0.62}, "Zn": {"Vzz_1e21_V_per_m2": -3.87, "asymmetry": 0.15, "isotope": "67Zn", "quadrupole_coupling_size_MHz": 11.4, "highest_NQR_line_MHz": 3.41}, "V": {"Vzz_1e21_V_per_m2": -8.58, "asymmetry": 0.1, "Vzz_axis": "towards a neighbouring F", "isotope": "51V", "quadrupole_coupling_size_MHz": 10.8, "highest_NQR_line_MHz": 2.31}, "F1": {"Vzz_1e21_V_per_m2": 8.68, "asymmetry": 0.38}, "F2": {"Vzz_1e21_V_per_m2": 8.43, "asymmetry": 0.32}, "F3": {"Vzz_1e21_V_per_m2": 7.48, "asymmetry": 0.37}}}, "ground_state": {"method": "r²SCAN+U", "program": "dft", "energy_above_hull_meV_per_atom": 0, "magnetic_order": "antiferromagnetic"}, "notes_on_the_results": {"notes": ["Among the atoms of V, Vzz lies along 2 different directions.", "By Löwdin's projections, V's d orbitals hold 3.08 electrons, and dxy + dx²−y² − (dxz + dyz)/2 − dz² is −0.75, with z along the axis of Vzz. These counts move charge from anions to cations, so they compare only between sites with like neighbours, and to about 0.03 electron. A positive imbalance makes Vzz more positive, but uneven p orbitals, which aren't counted, often outweigh it.", "The remaining notes are on the crystal's structure and ground state.", "The electrons with a U may settle in several states, and this is the lowest that a search found in this cell."]}, "run_times": {"this_property": ["r²SCAN+U single point with electric field gradients (18 atoms, 5×5×5 k-mesh, spin-polarised): 13 s on 16 vCPUs (AMD EPYC).", "r²SCAN+U single point (18 atoms, 5×5×5 k-mesh, spin-polarised): 19 s on 16 vCPUs (AMD EPYC).", "Together these used 8.5 vCPU-minutes."]}}